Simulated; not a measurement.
{"material": "amorphous SiO₂ on Si₃Ge", "family": "amorphous insulators on silicon, germanium and other cubic channels", "design": {"channel": "Si3Ge", "host": "Si", "guest": null, "share": 0.4, "nitrogen": 0}, "what": "one periodic stack of amorphous SiO₂ and Si₃Ge(001), with two interfaces", "formula": "Ge24O104Si108", "method": "A stack is periodic, with two abrupt interfaces on Si₃Ge(001), and has no native oxide, interlayer, hydrogen or fixed charge. The insulator has just enough extra anions to take the electrons of the faces' cut bonds. The channel is an unstrained, ordered cell of eight atoms, and not a random alloy. The insulator was melted and quenched between the faces by the learned potential PET-MAD, with every mass set to 25 u, under restraints that keep the channel whole, its back bonds free of anions, the anions apart and the film unpolarised. Then r²SCAN relaxed it for up to about eight steps at one k-point, with the channel's inner planes held, and lined up the two sides by the potentials at their atoms. The insulator's edges are medians over 6 cells of the glass alone, which PET-MAD quenched and r²SCAN relaxed. They are from PBE0 with 1/ε∞ of exact exchange, in one snapshot of PET-MAD's zero-point and 300 K vibrations. The channel's edges are HSE06's at r²SCAN's lattice, with the valence edge raised as spin–orbit coupling raises r²SCAN's. The code is our DFT code, but for the channel's lattice and spin–orbit shift and the glass's ε∞, which are VASP's.", "check_against_measurements": {"summary": "This method failed its check, against internal photoemission from one group on 12 channels and photoemission from seven groups on silicon. Between channels, a change in the insulator's conduction edge over the channel's valence edge was 0.68 eV off (root mean square), where 0.5 was allowed and predicting no change gives 0.70. A change of insulator was 0.69 eV off for electrons, against 0.64, and 0.87 for holes, against 0.92. Without silica, both were about twice as far off as predicting no change. Against internal photoemission, the conduction edges of insulators other than silica lay 0.5 eV too low on silicon, on average, and 0.5 eV too high on germanium. Barriers for holes were 0.7 eV too high on average, and Al₂O₃'s and HfO₂'s on silicon 0.9 to 2.3 eV too high. Nine of the alloy channels weren't compared, SiGe among them. The channel's gap, which the barrier for electrons subtracts, is unchecked, as are the density, the permittivity and the bonds.", "properties": {}}, "caveats": ["The potential feels no long-range field, and it sets where the ions near the interface end up, and so the interface's dipole. Melting eight pairs again in r²SCAN moved their mean barriers by up to 0.7 eV, and the standard errors leave that out.", "A stack has a gap if r²SCAN gives it over 0.3 eV at its one k-point. The others are averaged in, and the mean is unsound if they are the majority.", "By our own rule, a cell is partly crystallised if its cations' strongest Bragg peak is over half a perfect crystal's. Glassy ones have 0.15 to 0.4 of it, and some lie between.", "The hybrid's gaps of these glasses can miss those of real films by about 2 eV either way. Silica's is 9.9 eV against a measured 8.9 (Afanas'ev and Stesmans, 2000)."], "against_photoemission": "This very pair wasn't compared. In the check's SiO₂ on Si, the insulator's conduction edge over the channel's valence edge is 0.11 eV below the median of 3 series of measurements (whose values span 0.2 eV), and the barrier for holes is 1.13 eV above the median of 5 series of measurements (whose values span 0.5 eV). This design may miss by another amount.", "this_stack": {"electron_barrier_ev": 3.575, "hole_barrier_ev": 5.339, "r2scan_gap_at_one_k_point_ev": 1.078}, "mean_of_all_stacks": {"electron_barrier_ev": 3.341, "hole_barrier_ev": 5.574, "percent_with_a_gap": 80.0}, "partly_crystallised": false, "strongest_bragg_peak_of_the_cations": 0.168, "mean_atom_of_the_channel_faces": {"bonds_to_insulator_anions": 2.0, "bonds_to_insulator_cations": 0.0, "bonds_along_the_face": 0.0, "share_with_under_four_bonds": 0.0}, "largest_force_left_ev_angstrom": 0.058, "quench_ps": 13.8, "structure_from_learned_potential": {"lattice_angstrom": [[10.99, 0.0, 0.0], [0.0, 10.99, 0.0], [0.0, 0.0, 32.625]], "sites_fractional": [["Si", 0.0093, 0.9852, 0.4164], ["Si", 0.2907, 0.2783, 0.4276], ["Si", 0.0095, 0.5182, 0.4187], ["Si", 0.214, 0.7157, 0.4134], ["Si", 0.5148, 0.0195, 0.4324], ["Si", 0.7237, 0.2211, 0.4234], ["Si", 0.4912, 0.4919, 0.4158], ["Si", 0.7966, 0.7882, 0.4318], ["Ge", 0.1263, 0.3656, 0.3842], ["Si", 0.3807, 0.125, 0.3849], ["Ge", 0.1214, 0.864, 0.3713], ["Si", 0.3738, 0.6243, 0.3771], ["Ge", 0.6246, 0.3648, 0.3788], ["Si", 0.8815, 0.1287, 0.3825], ["Ge", 0.6248, 0.8712, 0.3901], ["Si", 0.8713, 0.635, 0.3816], ["Si", 0.0001, 0.2498, 0.3384], ["Ge", 0.2559, 0.0037, 0.3379], ["Si", 0.9901, 0.7431, 0.3338], ["Ge", 0.2467, 0.4952, 0.337], ["Si", 0.4962, 0.2442, 0.3371], ["Ge", 0.75, 0.9981, 0.3406], ["Si", 0.5028, 0.7535, 0.3396], ["Ge", 0.75, 0.5014, 0.3385], ["Si", 0.1236, 0.1264, 0.2948], ["Si", 0.3764, 0.3736, 0.2948], ["Si", 0.1236, 0.6264, 0.2948], ["Si", 0.3764, 0.8736, 0.2948], ["Si", 0.6236, 0.1264, 0.2948], ["Si", 0.8764, 0.3736, 0.2948], ["Si", 0.6236, 0.6264, 0.2948], ["Si", 0.8764, 0.8736, 0.2948], ["Si", 0.9986, 0.0014, 0.2536], ["Si", 0.2514, 0.2486, 0.2536], ["Si", 0.9986, 0.5014, 0.2536], ["Si", 0.2514, 0.7486, 0.2536], ["Si", 0.4986, 0.0014, 0.2536], ["Si", 0.7514, 0.2486, 0.2536], ["Si", 0.4986, 0.5014, 0.2536], ["Si", 0.7514, 0.7486, 0.2536], ["Ge", 0.1236, 0.3736, 0.2115], ["Si", 0.3764, 0.1264, 0.2115], ["Ge", 0.1236, 0.8736, 0.2115], ["Si", 0.3764, 0.6264, 0.2115], ["Ge", 0.6236, 0.3736, 0.2115], ["Si", 0.8764, 0.1264, 0.2115], ["Ge", 0.6236, 0.8736, 0.2115], ["Si", 0.8764, 0.6264, 0.2115], ["Si", 0.9986, 0.2486, 0.1684], ["Ge", 0.2514, 0.0014, 0.1684], ["Si", 0.9986, 0.7486, 0.1684], ["Ge", 0.2514, 0.5014, 0.1684], ["Si", 0.4986, 0.2486, 0.1684], ["Ge", 0.7514, 0.0014, 0.1684], ["Si", 0.4986, 0.7486, 0.1684], ["Ge", 0.7514, 0.5014, 0.1684], ["Si", 0.1236, 0.1264, 0.1263], ["Si", 0.3764, 0.3736, 0.1263], ["Si", 0.1236, 0.6264, 0.1263], ["Si", 0.3764, 0.8736, 0.1263], ["Si", 0.6236, 0.1264, 0.1263], ["Si", 0.8764, 0.3736, 0.1263], ["Si", 0.6236, 0.6264, 0.1263], ["Si", 0.8764, 0.8736, 0.1263], ["Si", 0.0034, 0.0006, 0.0856], ["Si", 0.2528, 0.252, 0.0834], ["Si", 0.9924, 0.5116, 0.0857], ["Si", 0.2566, 0.7403, 0.0859], ["Si", 0.4913, 0.0095, 0.0877], ["Si", 0.7596, 0.2422, 0.0856], ["Si", 0.4989, 0.4984, 0.0827], ["Si", 0.7517, 0.7462, 0.0858], ["Ge", 0.1165, 0.3826, 0.0462], ["Si", 0.3899, 0.1392, 0.0408], ["Ge", 0.1379, 0.8765, 0.0477], ["Si", 0.365, 0.6143, 0.0391], ["Ge", 0.6379, 0.3711, 0.0445], ["Si", 0.8871, 0.1219, 0.0416], ["Ge", 0.608, 0.8673, 0.0522], ["Si", 0.8808, 0.6404, 0.0399], ["Si", 0.9954, 0.2696, 0.0023], ["Ge", 0.2863, 0.9802, 0.0045], ["Si", 0.0244, 0.7621, 0.0018], ["Ge", 0.1961, 0.5191, 0.9911], ["Si", 0.5517, 0.2276, 0.9999], ["Ge", 0.7309, 0.9957, 0.0112], ["Si", 0.4774, 0.7628, 0.0064], ["Ge", 0.7833, 0.477, 0.0009], ["O", 0.5836, 0.5806, 0.7538], ["O", 0.8293, 0.3016, 0.6671], ["O", 0.4874, 0.4516, 0.6299], ["O", 0.1037, 0.2242, 0.9719], ["O", 0.9222, 0.3429, 0.5228], ["O", 0.4695, 0.3543, 0.8806], ["O", 0.9473, 0.8891, 0.7107], ["O", 0.8939, 0.3643, 0.9842], ["O", 0.0001, 0.2031, 0.7608], ["O", 0.8697, 0.9041, 0.5518], ["O", 0.9359, 0.1256, 0.8545], ["Si", 0.0032, 0.2558, 0.5523], ["Si", 0.4272, 0.5857, 0.6399], ["O", 0.5803, 0.1007, 0.7463], ["O", 0.6826, 0.7697, 0.5848], ["Si", 0.2687, 0.019, 0.6693], ["O", 0.5101, 0.9557, 0.8415], ["Si", 0.0906, 0.863, 0.7106], ["O", 0.8304, 0.2963, 0.8193], ["O", 0.7762, 0.2902, 0.4637], ["O", 0.3231, 0.2523, 0.9405], ["O", 0.9846, 0.4139, 0.764], ["O", 0.9827, 0.6452, 0.7526], ["Si", 0.0789, 0.7165, 0.8728], ["O", 0.9292, 0.6675, 0.5407], ["Si", 0.0116, 0.1824, 0.8921], ["O", 0.112, 0.6572, 0.9838], ["Si", 0.8404, 0.6202, 0.7472], ["Si", 0.1214, 0.8595, 0.6242], ["O", 0.0293, 0.7399, 0.8262], ["O", 0.5563, 0.7304, 0.8132], ["O", 0.582, 0.5788, 0.4451], ["Si", 0.497, 0.4904, 0.865], ["Si", 0.4283, 0.4395, 0.5431], ["O", 0.7519, 0.8847, 0.9726], ["O", 0.4552, 0.9772, 0.4767], ["O", 0.3895, 0.3891, 0.4309], ["O", 0.2333, 0.0299, 0.956], ["O", 0.3838, 0.5325, 0.8375], ["O", 0.3425, 0.0899, 0.5381], ["Si", 0.7644, 0.3852, 0.7022], ["Si", 0.5229, 0.4959, 0.7199], ["O", 0.6709, 0.9083, 0.7845], ["O", 0.7019, 0.3226, 0.6046], ["O", 0.6906, 0.1192, 0.8576], ["O", 0.9734, 0.1113, 0.5478], ["O", 0.2797, 0.5839, 0.6365], ["O", 0.7265, 0.4934, 0.5019], ["O", 0.7032, 0.723, 0.9134], ["O", 0.8936, 0.9002, 0.4299], ["O", 0.4723, 0.8764, 0.5521], ["Si", 0.0068, 0.6553, 0.5827], ["O", 0.1672, 0.4479, 0.8588], ["O", 0.6973, 0.5629, 0.6242], ["O", 0.7751, 0.3047, 0.7432], ["Si", 0.5761, 0.0395, 0.8751], ["Si", 0.2126, 0.2856, 0.6635], ["O", 0.2278, 0.1467, 0.6493], ["O", 0.6212, 0.4122, 0.6947], ["Si", 0.5455, 0.7526, 0.5665], ["Si", 0.8091, 0.8505, 0.7008], ["O", 0.4621, 0.4881, 0.4983], ["O", 0.5656, 0.4587, 0.5613], ["Si", 0.4432, 0.0468, 0.7402], ["O", 0.6239, 0.121, 0.4408], ["Si", 0.1573, 0.8826, 0.4815], ["Si", 0.2422, 0.561, 0.8382], ["O", 0.9943, 0.3316, 0.8992], ["O", 0.254, 0.9247, 0.6307], ["O", 0.1497, 0.2607, 0.5434], ["Si", 0.7587, 0.6997, 0.6207], ["Si", 0.2807, 0.2171, 0.524], ["O", 0.2166, 0.3387, 0.7631], ["O", 0.3136, 0.5084, 0.5636], ["O", 0.3907, 0.8664, 0.9865], ["O", 0.9024, 0.6687, 0.6168], ["O", 0.9332, 0.477, 0.4591], ["Si", 0.7026, 0.0244, 0.7561], ["Si", 0.3435, 0.3019, 0.7408], ["Si", 0.6248, 0.6197, 0.9363], ["Si", 0.0864, 0.6976, 0.7821], ["O", 0.0333, 0.8238, 0.4977], ["O", 0.9858, 0.865, 0.9688], ["Si", 0.7289, 0.8635, 0.9243], ["O", 0.1097, 0.7613, 0.5876], ["O", 0.7152, 0.5161, 0.9536], ["Si", 0.8264, 0.2527, 0.62], ["Si", 0.5384, 0.8731, 0.8014], ["O", 0.6361, 0.1111, 0.9899], ["Si", 0.9786, 0.9245, 0.9229], ["O", 0.1075, 0.0012, 0.4552], ["O", 0.4445, 0.4043, 0.7491], ["O", 0.0764, 0.8451, 0.8972], ["O", 0.7988, 0.7685, 0.4826], ["Si", 0.6203, 0.4456, 0.6073], ["O", 0.1588, 0.1674, 0.8929], ["Si", 0.6322, 0.6077, 0.7992], ["O", 0.4585, 0.5944, 0.6887], ["Si", 0.0807, 0.4581, 0.8995], ["O", 0.474, 0.6857, 0.6053], ["Si", 0.9173, 0.0172, 0.5813], ["O", 0.2214, 0.6781, 0.8684], ["O", 0.1048, 0.7872, 0.6676], ["O", 0.9537, 0.2947, 0.598], ["O", 0.6109, 0.5054, 0.8344], ["Si", 0.8898, 0.3006, 0.7738], ["O", 0.57, 0.6789, 0.5237], ["O", 0.5211, 0.5685, 0.9062], ["O", 0.0157, 0.9615, 0.6139], ["O", 0.5568, 0.6866, 0.974], ["O", 0.6197, 0.9502, 0.9111], ["O", 0.1408, 0.8059, 0.7533], ["O", 0.8226, 0.1043, 0.6091], ["O", 0.7421, 0.9772, 0.7114], ["O", 0.5385, 0.2943, 0.9557], ["Si", 0.8376, 0.4037, 0.4877], ["Si", 0.809, 0.1535, 0.8308], ["Si", 0.3866, 0.9581, 0.5214], ["O", 0.2442, 0.7963, 0.4536], ["O", 0.8247, 0.5173, 0.7115], ["O", 0.779, 0.6013, 0.7924], ["O", 0.8006, 0.0922, 0.7855], ["O", 0.1924, 0.5992, 0.7931], ["O", 0.1652, 0.4606, 0.9409], ["O", 0.1687, 0.9868, 0.7044], ["O", 0.2509, 0.8995, 0.5187], ["O", 0.8513, 0.8967, 0.8999], ["Si", 0.9025, 0.7969, 0.518], ["O", 0.0145, 0.5943, 0.8944], ["Si", 0.5934, 0.5598, 0.4951], ["O", 0.7611, 0.8006, 0.657], ["O", 0.2085, 0.3638, 0.6221], ["Si", 0.2189, 0.4966, 0.6018], ["O", 0.1186, 0.6131, 0.4313], ["O", 0.3644, 0.163, 0.7561], ["Si", 0.2048, 0.1659, 0.9403], ["O", 0.4787, 0.128, 0.8964], ["O", 0.3998, 0.0189, 0.6929], ["O", 0.2654, 0.2288, 0.4742], ["O", 0.0972, 0.3117, 0.694], ["Si", 0.4528, 0.2581, 0.9169], ["O", 0.0833, 0.5309, 0.5865], ["O", 0.4377, 0.9205, 0.7675], ["O", 0.981, 0.0733, 0.9271], ["O", 0.7742, 0.7421, 0.7313], ["O", 0.3887, 0.3012, 0.5412], ["Si", 0.0836, 0.3173, 0.7439], ["O", 0.3315, 0.3122, 0.6913]]}, "structure_after_r2scan": {"lattice_angstrom": [[10.99, 0.0, 0.0], [0.0, 10.99, 0.0], [0.0, 0.0, 32.625]], "sites_fractional": [["Si", 0.0081, 0.9868, 0.4138], ["Si", 0.2922, 0.2809, 0.4247], ["Si", 0.0128, 0.5226, 0.4174], ["Si", 0.2169, 0.7181, 0.412], ["Si", 0.5179, 0.025, 0.4296], ["Si", 0.7281, 0.2237, 0.421], ["Si", 0.4933, 0.4929, 0.4141], ["Si", 0.797, 0.7904, 0.4277], ["Ge", 0.1265, 0.3679, 0.3839], ["Si", 0.3821, 0.1276, 0.3836], ["Ge", 0.1232, 0.8649, 0.3701], ["Si", 0.3764, 0.6269, 0.3766], ["Ge", 0.6268, 0.3662, 0.3775], ["Si", 0.8836, 0.1314, 0.3808], ["Ge", 0.6241, 0.8726, 0.3892], ["Si", 0.8747, 0.6368, 0.3804], ["Si", 0.0019, 0.2523, 0.3373], ["Ge", 0.2577, 0.0057, 0.3369], ["Si", 0.9919, 0.7444, 0.3327], ["Ge", 0.2479, 0.4971, 0.3368], ["Si", 0.4977, 0.2457, 0.3361], ["Ge", 0.7508, 0.9994, 0.3399], ["Si", 0.5039, 0.7547, 0.3386], ["Ge", 0.7525, 0.5032, 0.3376], ["Si", 0.1236, 0.1264, 0.2948], ["Si", 0.3764, 0.3736, 0.2948], ["Si", 0.1236, 0.6264, 0.2948], ["Si", 0.3764, 0.8736, 0.2948], ["Si", 0.6236, 0.1264, 0.2948], ["Si", 0.8764, 0.3736, 0.2948], ["Si", 0.6236, 0.6264, 0.2948], ["Si", 0.8764, 0.8736, 0.2948], ["Si", 0.9986, 0.0014, 0.2536], ["Si", 0.2514, 0.2486, 0.2536], ["Si", 0.9986, 0.5014, 0.2536], ["Si", 0.2514, 0.7486, 0.2536], ["Si", 0.4986, 0.0014, 0.2536], ["Si", 0.7514, 0.2486, 0.2536], ["Si", 0.4986, 0.5014, 0.2536], ["Si", 0.7514, 0.7486, 0.2536], ["Ge", 0.1236, 0.3736, 0.2115], ["Si", 0.3764, 0.1264, 0.2115], ["Ge", 0.1236, 0.8736, 0.2115], ["Si", 0.3764, 0.6264, 0.2115], ["Ge", 0.6236, 0.3736, 0.2115], ["Si", 0.8764, 0.1264, 0.2115], ["Ge", 0.6236, 0.8736, 0.2115], ["Si", 0.8764, 0.6264, 0.2115], ["Si", 0.9986, 0.2486, 0.1684], ["Ge", 0.2514, 0.0014, 0.1684], ["Si", 0.9986, 0.7486, 0.1684], ["Ge", 0.2514, 0.5014, 0.1684], ["Si", 0.4986, 0.2486, 0.1684], ["Ge", 0.7514, 0.0014, 0.1684], ["Si", 0.4986, 0.7486, 0.1684], ["Ge", 0.7514, 0.5014, 0.1684], ["Si", 0.1236, 0.1264, 0.1263], ["Si", 0.3764, 0.3736, 0.1263], ["Si", 0.1236, 0.6264, 0.1263], ["Si", 0.3764, 0.8736, 0.1263], ["Si", 0.6236, 0.1264, 0.1263], ["Si", 0.8764, 0.3736, 0.1263], ["Si", 0.6236, 0.6264, 0.1263], ["Si", 0.8764, 0.8736, 0.1263], ["Si", 0.0014, 0.0013, 0.085], ["Si", 0.2526, 0.2517, 0.0831], ["Si", 0.9936, 0.5096, 0.0851], ["Si", 0.2524, 0.7427, 0.0855], ["Si", 0.4933, 0.0066, 0.0871], ["Si", 0.7566, 0.2433, 0.0848], ["Si", 0.4967, 0.4988, 0.0825], ["Si", 0.7506, 0.7463, 0.0855], ["Ge", 0.1135, 0.3772, 0.0446], ["Si", 0.386, 0.1341, 0.0403], ["Ge", 0.1314, 0.8754, 0.0456], ["Si", 0.3596, 0.6132, 0.0392], ["Ge", 0.631, 0.3691, 0.0431], ["Si", 0.8808, 0.1189, 0.0402], ["Ge", 0.6071, 0.8639, 0.05], ["Si", 0.8767, 0.6356, 0.0393], ["Si", 0.9881, 0.2658, 0.0012], ["Ge", 0.2826, 0.9771, 0.0029], ["Si", 0.0173, 0.7566, 0.0008], ["Ge", 0.1871, 0.5177, 0.9901], ["Si", 0.5438, 0.2235, 0.999], ["Ge", 0.7242, 0.9944, 0.0079], ["Si", 0.4716, 0.7593, 0.0058], ["Ge", 0.7782, 0.4729, 0.9999], ["O", 0.5755, 0.5809, 0.7511], ["O", 0.8207, 0.3058, 0.6631], ["O", 0.4852, 0.4548, 0.6252], ["O", 0.0914, 0.2174, 0.9689], ["O", 0.9234, 0.3458, 0.5208], ["O", 0.4708, 0.3448, 0.8776], ["O", 0.9479, 0.8822, 0.7091], ["O", 0.8893, 0.3619, 0.9821], ["O", 0.9916, 0.2012, 0.7549], ["O", 0.867, 0.9092, 0.5466], ["O", 0.9185, 0.1221, 0.8529], ["Si", 0.0048, 0.2587, 0.5499], ["Si", 0.4255, 0.5887, 0.6357], ["O", 0.5761, 0.1012, 0.739], ["O", 0.6813, 0.7765, 0.5828], ["Si", 0.2589, 0.0225, 0.6655], ["O", 0.4904, 0.9658, 0.834], ["Si", 0.0909, 0.8551, 0.7078], ["O", 0.822, 0.2952, 0.8155], ["O", 0.7817, 0.2944, 0.4608], ["O", 0.3079, 0.2525, 0.9344], ["O", 0.974, 0.4114, 0.7612], ["O", 0.9728, 0.6426, 0.7514], ["Si", 0.0688, 0.7091, 0.8713], ["O", 0.9271, 0.6712, 0.5365], ["Si", 0.996, 0.1733, 0.8914], ["O", 0.1047, 0.655, 0.9804], ["Si", 0.8303, 0.6206, 0.7458], ["Si", 0.1146, 0.8615, 0.6204], ["O", 0.0247, 0.7372, 0.824], ["O", 0.5419, 0.7353, 0.8085], ["O", 0.5878, 0.5796, 0.4424], ["Si", 0.4882, 0.4845, 0.8638], ["Si", 0.4256, 0.4475, 0.5389], ["O", 0.7347, 0.8893, 0.9666], ["O", 0.457, 0.9827, 0.4739], ["O", 0.3915, 0.391, 0.4299], ["O", 0.2298, 0.0275, 0.9542], ["O", 0.3717, 0.5211, 0.8367], ["O", 0.3465, 0.0967, 0.5355], ["Si", 0.756, 0.3861, 0.6992], ["Si", 0.516, 0.4985, 0.7165], ["O", 0.6598, 0.9121, 0.7804], ["O", 0.7014, 0.3286, 0.599], ["O", 0.6722, 0.1225, 0.8521], ["O", 0.976, 0.114, 0.5451], ["O", 0.2779, 0.5863, 0.6325], ["O", 0.7278, 0.4957, 0.4999], ["O", 0.6898, 0.7142, 0.9108], ["O", 0.8904, 0.9057, 0.4275], ["O", 0.4722, 0.8815, 0.549], ["Si", 0.0048, 0.6589, 0.5783], ["O", 0.1547, 0.4374, 0.8578], ["O", 0.6954, 0.5667, 0.6204], ["O", 0.7665, 0.3017, 0.7392], ["Si", 0.5612, 0.0379, 0.87], ["Si", 0.2009, 0.2902, 0.6598], ["O", 0.2059, 0.1488, 0.6477], ["O", 0.6129, 0.413, 0.6915], ["Si", 0.5459, 0.7583, 0.5633], ["Si", 0.809, 0.8494, 0.6987], ["O", 0.4596, 0.5024, 0.495], ["O", 0.5636, 0.4666, 0.557], ["Si", 0.438, 0.0503, 0.7337], ["O", 0.6282, 0.1243, 0.4388], ["Si", 0.1575, 0.8879, 0.4787], ["Si", 0.2301, 0.5499, 0.8374], ["O", 0.9813, 0.3233, 0.8978], ["O", 0.245, 0.931, 0.6262], ["O", 0.151, 0.2645, 0.5407], ["Si", 0.758, 0.7029, 0.6177], ["Si", 0.2815, 0.2217, 0.5207], ["O", 0.2072, 0.3362, 0.7586], ["O", 0.3093, 0.5126, 0.5595], ["O", 0.3874, 0.8637, 0.9848], ["O", 0.9008, 0.6715, 0.6126], ["O", 0.9361, 0.4829, 0.458], ["Si", 0.6967, 0.0259, 0.7519], ["Si", 0.3346, 0.3037, 0.7362], ["Si", 0.6146, 0.6125, 0.9355], ["Si", 0.0802, 0.6906, 0.7803], ["O", 0.0338, 0.8257, 0.4937], ["O", 0.9708, 0.8552, 0.9671], ["Si", 0.717, 0.8557, 0.9192], ["O", 0.1069, 0.7655, 0.5831], ["O", 0.707, 0.5103, 0.9525], ["Si", 0.823, 0.2566, 0.616], ["Si", 0.5252, 0.8778, 0.7959], ["O", 0.6308, 0.111, 0.9862], ["Si", 0.9656, 0.9135, 0.9212], ["O", 0.106, 0.0059, 0.4525], ["O", 0.4331, 0.4082, 0.7446], ["O", 0.0676, 0.8367, 0.8961], ["O", 0.7984, 0.7695, 0.4785], ["Si", 0.6186, 0.4504, 0.6028], ["O", 0.1421, 0.1541, 0.891], ["Si", 0.6196, 0.6113, 0.797], ["O", 0.4574, 0.5979, 0.6844], ["Si", 0.0674, 0.4501, 0.8985], ["O", 0.4722, 0.6888, 0.6012], ["Si", 0.9129, 0.0202, 0.5773], ["O", 0.2105, 0.6679, 0.867], ["O", 0.1019, 0.7857, 0.6634], ["O", 0.9534, 0.2967, 0.5956], ["O", 0.5984, 0.5103, 0.8323], ["Si", 0.8809, 0.2955, 0.77], ["O", 0.5753, 0.6865, 0.5205], ["O", 0.5097, 0.5592, 0.9058], ["O", 0.0058, 0.9607, 0.611], ["O", 0.548, 0.6814, 0.9728], ["O", 0.6109, 0.937, 0.9005], ["O", 0.1404, 0.7921, 0.7496], ["O", 0.8173, 0.109, 0.604], ["O", 0.7451, 0.9782, 0.7084], ["O", 0.5218, 0.2908, 0.955], ["Si", 0.84, 0.4077, 0.4855], ["Si", 0.7958, 0.1539, 0.828], ["Si", 0.3874, 0.9645, 0.5184], ["O", 0.2468, 0.8022, 0.4515], ["O", 0.8145, 0.518, 0.7098], ["O", 0.7668, 0.6055, 0.7906], ["O", 0.7924, 0.0943, 0.782], ["O", 0.1817, 0.588, 0.7919], ["O", 0.1504, 0.4555, 0.94], ["O", 0.1691, 0.9791, 0.7022], ["O", 0.2501, 0.9092, 0.516], ["O", 0.8433, 0.8813, 0.8959], ["Si", 0.9017, 0.8004, 0.5135], ["O", 0.0018, 0.5865, 0.8915], ["Si", 0.5963, 0.5652, 0.4926], ["O", 0.763, 0.8011, 0.6545], ["O", 0.2044, 0.3666, 0.618], ["Si", 0.216, 0.4999, 0.5979], ["O", 0.123, 0.6154, 0.4305], ["O", 0.3605, 0.1654, 0.7508], ["Si", 0.1942, 0.1607, 0.9378], ["O", 0.4695, 0.1207, 0.8961], ["O", 0.394, 0.0284, 0.6861], ["O", 0.2634, 0.2305, 0.4711], ["O", 0.0865, 0.323, 0.6898], ["Si", 0.4429, 0.2533, 0.9149], ["O", 0.081, 0.5346, 0.5823], ["O", 0.4304, 0.9222, 0.7595], ["O", 0.9629, 0.0625, 0.9253], ["O", 0.767, 0.7429, 0.7288], ["O", 0.3897, 0.3087, 0.5359], ["Si", 0.0734, 0.3189, 0.7398], ["O", 0.3218, 0.3135, 0.6868]]}, "definitions": "The barrier for holes is the channel's valence edge less the insulator's, and that for electrons is the insulator's conduction edge less the channel's. By our own rule, the glass's valence edge passes over one filled level for every 20 anions, which in oxides usually puts it 0.2 to 0.7 eV under the highest, and with nitrogen can put it further. Its conduction edge passes over up to as many empty levels that are spread over fewer than ten atoms.", "run_times": ["r²SCAN and HSE06 on the channel's crystal in our DFT code (8 atoms): 120 s on 16 vCPUs (Intel Xeon).", "melt, quench and vibrations of the glass with PET-MAD, 6 runs (117 atoms): 2,438 to 2,602 s each on 4 vCPUs (AMD EPYC).", "r²SCAN relaxation of the glass in our DFT code, 6 runs (117 atoms): 114 to 294 s each on 16 vCPUs (AMD EPYC, Intel Xeon).", "levels of the glass in our DFT code, once with HSE06 and twice with dielectric-dependent PBE0, 6 runs (117 atoms): 205 to 374 s each on 16 vCPUs (AMD EPYC, Intel Xeon).", "melt and quench of the insulator on the channel with PET-MAD, 10 runs (236 atoms): 714 to 3,580 s each on 16 vCPUs (AMD EPYC, Intel Xeon).", "r²SCAN relaxation of the stack in our DFT code, 10 runs (236 atoms): 109 to 450 s each on 16 vCPUs (AMD EPYC, Intel Xeon)."]}